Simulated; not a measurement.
{"formula": "KVO(PO4)", "space_group": "P2_12_12_1", "property": "refractive index and optical absorption", "method": {"name": "r²SCAN+U by independent particles, moved to HSE06's gap, without excitons, local fields, phonons or spin–orbit coupling", "program": "dft", "known_error": "We have no test on magnets, and in our tests on 54 other crystals with direct gaps over 1.2 eV, it missed the refractive index measured below the gap by 3% on average."}, "notes": ["In a magnet one shift for all transitions is crude, and those within an ion's own shell, which colour many such crystals, are missing.", "The onsets share the error of HSE06's gap. In our tests on seven magnetic oxides of Ti or V, HSE06's gap was 0.9 to 2.2 eV wider than the measured one.", "The remaining notes are on the crystal's structure and ground state.", "r²SCAN+U can choose the wrong magnetic order, or give one to a crystal that really has none.", "A U can give moments to a compound with one d electron that really has none, as it does the metal SrVO₃, and VO₂, whose ions really pair."], "caution": "The crystal's structure or ground state is in some doubt; see the notes after the results.", "values": {"refractive_index_at_long_wavelengths": 1.66, "electronic_permittivity": 2.75, "refractive_index_at_589_nm": 1.68, "refractive_index_at_589_nm_by_polarisation": {"along a": 1.59, "along b": 1.69, "along c": 1.75}, "birefringence_at_long_wavelengths": 0.143, "birefringence_at_589_nm": 0.153, "abbe_number": 47, "onset_of_direct_absorption_at_1_per_μm_eV": 4.52, "onset_above_band_gap_eV": 0.05, "onset_of_direct_absorption_at_10_per_μm_eV": 6.45, "direct_absorption_at_589_nm_per_μm": 0, "efficiency_of_an_ideal_solar_cell_0.5_μm_thick_by_direct_absorption_percent": 0.0}, "structure": {"cell": {"a": 7.327, "b": 7.65, "c": 8.369}, "sites": [["K", "4a", 0.1163, 0.0366, 0.2399], ["V", "4a", 0.1165, 0.4452, 0.8842], ["P", "4a", 0.1226, 0.3122, 0.5956], ["O", "4a", 0.0305, 0.9119, 0.814], ["O", "4a", 0.0673, 0.1249, 0.5564], ["O", "4a", 0.0836, 0.3075, 0.0243], ["O", "4a", 0.1775, 0.402, 0.4388], ["O", "4a", 0.2233, 0.6773, 0.2226]], "relaxed_in": "r²SCAN+U (U = 1 eV on V)", "starting_structure": "a calculated one from the Materials Project"}, "ground_state": {"method": "r²SCAN+U", "program": "dft", "energy_above_hull_meV_per_atom": 26, "magnetic_order": "ferromagnetic", "kind_of_order_is_decided_in_this_method": false}, "notes_on_the_results": {"notes": ["Every transition is moved up by 1.69 eV, which makes the least direct gap 4.46 eV, as in HSE06. That is also its band gap.", "The transition across r²SCAN+U's least direct gap, at Γ, is weak: its Kane energy 2|p|²/m is 0.01 eV, as a mean over polarisations (0.04 along a, 0.00 along b and 0.00 along c). The first transition at that point whose mean Kane energy is 1 eV or more lies 2.86 eV higher.", "The polarisations' onsets lie close together: their spread, from where one reaches 1 per μm to where all do, is 0.03 eV.", "Up to 11 eV, the mean ε₂, smoothed, has 5 peaks, of which the lowest in energy and the most prominent are 0.24 at 5.6 eV, 0.95 at 6.7 eV, 2.8 at 7.4 eV and 2.9 at 8.4 eV.", "The remaining notes are on the crystal's structure and ground state.", "The crystal lies 26 meV per atom above another structure of this formula, a measured one (COD 1001464) in space group Pna2_1.", "The magnetic order is undecided, since the lowest states are too close to rank with confidence.", "The gap depends on the order: in r²SCAN+U and on the same k-points, another state, with opposed spins and no net moment, has a gap that is 0.08 eV wider."]}, "run_times": {"this_property": ["HSE06 single point with band energies (32 atoms, 3×3×3 k-mesh, bands at 7 k-points, spin-polarised): 2.9 min on 16 vCPUs (AMD EPYC).", "r²SCAN+U single point with independent-particle optics, 2 runs (32 atoms, 96 k-points, spin-polarised): 2.3 min (1 k-point for the optics, 71 empty bands) and 29 min (119 empty bands) on 16 vCPUs (AMD EPYC).", "Together these used 9.3 vCPU-hours."]}}